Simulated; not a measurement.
{"formula": "YNiAl4Ge2", "space_group": "R-3m", "property": "surface energy and work function", "of": {"face": "(0 0 0 1)", "termination": "half a plane of Y, with Ge at 1.75 Å beneath it as cut"}, "method": {"name": "r²SCAN on a slab", "program": "dft", "known_error": "In our r²SCAN tests, work functions were 0.2 eV too low on average and up to 0.7 (37 faces of 16 crystals), and five elements' mean surface energies within 21% of measurement; compounds' are untested."}, "notes": ["The surface stress is rough: in our test on one face of a metal, it went from 0.8 to 1.9 N/m with the mesh and the thickness.", "The cut leaves half of one plane on each side, and a face that ends in a whole plane can have very different values.", "The cut breaks 20.9 Y–Ge (2.93 Å) bonds per nm², for the two new faces together.", "The slab is bare and stoichiometric. A learned potential (PET-OMat) chose its cut and starting positions, from which r²SCAN relaxed it. A reconstruction may have been missed, and no other thickness was tried."], "structure": {"cell": {"a": 4.07, "c": 30.852}, "sites": [["Y", "3a", 0, 0, 0], ["Ni", "3b", 0, 0, 0.5], ["Al", "6c", 0, 0, 0.189], ["Al", "6c", 0, 0, 0.423], ["Ge", "6c", 0, 0, 0.2764]], "relaxed_in": "r²SCAN", "starting_structure": "a calculated one from the Open Quantum Materials Database", "slab": {"atoms": 32, "thickness_A": 20.6, "surface_cell": {"a": 4.07, "b": 7.05, "gamma": 90.0}}}, "values": {"surface_energy_J_per_m2": 1.59, "work_function_eV": 2.38, "tensile_surface_stress_averaged_over_directions_N_per_m": 0.3, "outer_atoms_move_out_from_slab_middle_A": {"Y": -0.4}}, "ground_state": {"method": "r²SCAN", "program": "dft", "energy_above_hull_meV_per_atom": 0, "magnetic_order": "none"}, "notes_on_the_results": {"notes": ["Another cut of this face gives 1.46 J/m², as the mean of its two sides."]}, "run_times": {"this_property": ["The learned potential PET-OMat, first guess at the structure, which DFT may not use (8 atoms): 10 s on 4 vCPUs (AMD EPYC).", "The learned potential PET-OMat, screening and relaxations of candidate slabs, 3 runs (at most 112 atoms): from 18 s (1 face) to 3.7 min (13 faces) on 16 vCPUs, summing to 5.3 min.", "r²SCAN relaxation in a fixed cell, 5 runs (cell with vacuum): from 16 s (16 atoms, 81 k-points, 5 steps) to 66 s (24 atoms, 36 k-points, 6 steps) on 16 vCPUs (AMD EPYC), summing to 3.8 min.", "r²SCAN single point, 10 runs: from 12 s (16 atoms, 196 k-points, cell with vacuum) to 65 s (32 atoms, 112 k-points, cell with vacuum) on 16 vCPUs (AMD EPYC), summing to 6.7 min.", "Together these used 4.2 vCPU-hours.", "These runs were for 5 cuts of its faces together."]}}